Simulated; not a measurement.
{"step": "AlH3(N(CH3)3)* → AlH2(N(CH3)3)* + H*", "covered_by": "(Cp)*, 3 in the cell, or 1.8 a nm²", "abbreviations": {"Cp": "cyclopentadienyl, C5H5"}, "face": "NiAl(110)", "about": "Part of a network of reactions for the thermal atomic layer deposition of NiAl on itself. The slab was cut from the crystal at rev-vdW-DF2's lattice (a = 2.881 Å), and is 6.2 Å thick, with its lowest 50% of atoms held and Al and Ni outermost. In rev-vdW-DF2 it had the lowest surface energy of 8 endings of 5 low-index faces that aren't polar, each in its smallest cell, at chemical potentials midway between those of the film's equilibria with its two neighbouring solids. In rev-vdW-DF2's tests of this slab with Cl, CO and an adatom, a finer k-mesh than the energies' moved an energy of adsorption by up to 0.02 eV (1.2%), a wider cell (where the site was the same) by 0.01 eV (1.1%), and more held layers by 0.04 eV (2.9%), where the percentages are of those energies' mean size.", "method": "Plane-wave PAW DFT in our DFT code. rev-vdW-DF2 made the structures and vibrations, from starts that learned potentials proposed, and r²SCAN+rVV10, optB88-vdW and RPBE are single points on those structures. optB88-vdW is close kin to rev-vdW-DF2, so their agreement shows little. RPBE has no dispersion, so it binds large fragments too weakly, to the slab and to each other. A star marks what is adsorbed. Energies are electronic, with no zero-point energy unless they say so. PET-MAD ran with D3 dispersion. The slab is Al56Ni56, with its lowest 56 atoms held, in a cell of 1.64 nm² by 25 Å, with a dipole correction. Its k-mesh is 2×2 shifted for structures and 3×3 for energies, which are extrapolated from a Gaussian smearing of 0.2 eV. Each energy had a search for lower electronic states. rev-vdW-DF2's also tested for a magnet, and the other methods have spin only where it found one. In a bond or a structure the slab's atoms are marked (s) and the layer's (l), and z is from the slab's highest atom under the layer alone. Atoms count as bonded within 1.22 times the sum of their covalent radii plus 0.1 Å, and hollows of different stacking aren't told apart. Wavenumbers are with the slab held still, so by the reduced mass the stretch of a bond to one of its atoms is too low, by up to about half where that atom is much the lighter. The layer is held still too, so the stretch of a heavy atom's bond to one of its light atoms can be several times too low. The layer's copies are spectators, and whatever the equation names is added to them. Every structure has that same count, which stay whole on the slab but are arranged anew, and its energy is taken against the layer alone, as its own search arranged it, which needn't be the lowest way. What is added can squeeze the spectators into the rest of a small cell, which can cost more than on a wide face at this coverage. Only a metal atom that is added, bare or in a complex, may bond to spectators, and not if one of its ligands is their like. Any other bond to one counts as another species, and so as another step. Whether such a layer would form, or last at a process's temperature, isn't tested here. Each reactant and product is at its lowest found, in a cell of its own with the whole layer. But AlH3(N(CH3)3)* was sought by landing the free molecule, so a lower form may lie behind a barrier. A path may pass through such a form, and the values still count from the given one.", "the_layer_alone_in_rev-vdW-DF2": {"copies_by_their_bonds": {"C to 1 Al; C to 1 Al and 1 Ni (×2); C to 1 Ni (×2)": 2, "C to 1 Al (×2); C to 1 Ni": 1}}, "search": "The learned potential PET-MAD began 18 scans and 40 guesses with the bonds half made, tried tops in 64 further arrangements of the spectators, and refined the lowest. DFT tried 3 of its lowest paths, and a lower one may exist. Moves between sites, of the spectators too, are taken to be faster than the step.", "known_errors": ["Against 15 barriers of small molecules on Ru, Rh, Ir and NiAl, derived from measurements (three are those of functionals that match molecular beams, one of them RPBE), the mean absolute error was 0.41 eV (46% of the mean size) in rev-vdW-DF2, 0.50 (55%) in r²SCAN+rVV10, 0.35 (39%) in optB88-vdW and 0.16 (18%) in RPBE. On average rev-vdW-DF2 put the 7 from the gas 0.56 eV (77%) too low, the 5 splittings on the surface 0.29 eV (31%) too low and the 3 recombinations 0.28 eV (22%) too high. In rev-vdW-DF2, 29 differences between them of over 0.2 eV (0.87 on average) were 58% off, and 86% had the right sign. So rev-vdW-DF2 missed our pass mark (0.2 eV and 25%, with differences under 50% off and 85% right in sign). RPBE met it. Trends between faces are barely tested. No measured case had a halogen, a precursor or a large ligand, or was on Mo or a silicide.", "In all 26 whole reactions that were checked against tabulated enthalpies (of metal halides, carbonyls and RuO₄), all four methods put the way from the gaseous precursor to the film too far uphill, by a mean 1.6 to 1.9 eV a molecule (47% to 57% of the mean size). Their spread doesn't show this error, and how it's shared among the steps is unknown.", "That check is of clean faces. Among spectators only two values were checked, water's binding among O on Ru and CO's barrier to burning among O on Rh (with 0.44 of a layer, against the measured 0.5), and the mean absolute error was 0.18 eV (20% of the mean size) in rev-vdW-DF2, 0.33 (37%) in r²SCAN+rVV10, 0.18 (21%) in optB88-vdW and 0.27 (30%) in RPBE. These are too few for a pass.", "A lower arrangement may exist. A fragment that is no step's reactant has seldom had such a start.", "Of 161 random states and tops on covered faces, a search twice as long from another seed found one lower by over 0.1 eV for 29 (18%), by 1.12 eV at most, and only a higher one for 25. It found one for 1 of the 2 that had none.", "In 14 random cases with no spin in the narrower cells, VASP's r²SCAN+rVV10 gave the saddles' heights over their two ends within 0.008 eV of this program's on average (1.0% of their mean size), and 0.04 eV at worst."], "outcome": "The top is a saddle that was converged on DFT's forces, with a negative curvature along its mode. DFT relaxations from its two sides gave the structures before and after it. Those could stop at 0.05 eV/Å, so either may be a shelf and no true minimum.", "top_above_the_reactants_eV": {"covered": {"rev-vdW-DF2": 0.19, "r²SCAN+rVV10": 0.23, "optB88-vdW": 0.2, "RPBE": 0.16, "range": "0.07 eV, 36% of their mean size (0.04 eV without RPBE)"}, "clean": {"rev-vdW-DF2": 0.1, "r²SCAN+rVV10": 0.09, "optB88-vdW": 0.12, "RPBE": 0.1}}, "top_above_the_free_molecule_eV": {"covered": {"rev-vdW-DF2": -1.67, "r²SCAN+rVV10": -1.98, "optB88-vdW": -1.59, "RPBE": -0.63, "range": "1.35 eV, 92% of their mean size (0.39 eV without RPBE)", "signs": "agree"}, "clean": {"rev-vdW-DF2": -1.85, "r²SCAN+rVV10": -2.26, "optB88-vdW": -1.71, "RPBE": -0.95}}, "rise_of_the_top_from_the_clean_face_eV": {"rev-vdW-DF2": 0.18, "r²SCAN+rVV10": 0.28, "optB88-vdW": 0.12, "RPBE": 0.32, "range": "0.20 eV, 89% of their mean size (0.16 eV without RPBE)", "signs": "agree"}, "entrance": "PET-MAD pressed the molecule through the layer onto the slab and lifted it off in several ways, and DFT relaxed only the highest point of the lowest one or two, with the height of its centre held and springs that keep its bonds from stretching far, which can raise it. A point whose layer then moved by over 0.8 Å is passed over, so the easiest way in may be lower. It lay 3.1 Å from the slab, and at -0.40 eV against the free molecule in rev-vdW-DF2. So no clear barrier over the gas was seen, but the potential may hide one further in. The layer moved by up to 0.7 Å in that relaxation, so a point further in may lie higher.", "rates": {"about": "By transition-state theory, at kT/h over the highest in free energy of the top and the two sides, with no tunnelling, diffusion or count of equivalent paths. Where two fragments meet, a constant is per site, and is to be multiplied by both coverages. The adsorbate's atoms vibrate harmonically on a rigid slab, with imaginary modes and those under 50 cm⁻¹ raised to that, which understates the entropy of what is loosely bound. They leave out the layer's own vibrations and the entropy of its arrangements. The products apart have no energy here, so no rise to them is counted.", "°C": [200, 300, 400], "forward": {"rev-vdW-DF2_zero_point_change_to_the_top_eV": -0.06, "rev-vdW-DF2_prefactor_over_the_top_at_300_°C_per_s": "9.0e+12", "log10_rate_constant_per_s": {"rev-vdW-DF2": [11.5, 11.8, 12.0], "r²SCAN+rVV10": [11.0, 11.4, 11.7], "optB88-vdW": [11.3, 11.7, 11.9], "RPBE": [11.8, 12.0, 12.2], "range": [0.8, 0.6, 0.5], "range_without_RPBE": [0.5, 0.4, 0.3]}}, "from_the_gas": {"about": "Of an ideal gas that is trapped at every collision, and then either leaves or takes this step, on 15 sites a nm². It assumes a free way to where the path begins, which may be a ready hole in the layer, so the real chance may be orders of magnitude lower.", "collisions_per_site_and_s_at_10_Pa": [8600.0, 7800.0, 7200.0], "log10_chance_per_collision_if_the_way_in_is_free": {"rev-vdW-DF2": [0.0, 0.0, 0.0], "r²SCAN+rVV10": [0.0, 0.0, 0.0], "optB88-vdW": [0.0, 0.0, 0.0], "RPBE": [0.0, 0.0, -0.2], "range": [0.0, 0.0, 0.2], "range_without_RPBE": [0.0, 0.0, 0.0]}}}, "in_rev-vdW-DF2": {"apart": {"AlH3(N(CH3)3)*": "Al to 2 Al and 2 Ni; H to 1 Ni (×2)"}, "along_the_path": {"before": {"eV_against_the_top_on_the_structures_mesh": -0.09, "parting_Al1–H16_Å": 1.85, "bonded": "Al to 2 Al and 2 Ni; H to 1 Ni (×2)"}, "top": {"eV_against_the_top_on_the_structures_mesh": 0.0, "parting_Al1–H16_Å": 2.43, "bonded": "Al to 2 Al and 2 Ni; H to 1 Ni (×2)"}, "after": {"eV_against_the_top_on_the_structures_mesh": -0.14, "parting_Al1–H16_Å": 3.01, "bonded": "Al to 2 Al and 2 Ni; H to 1 Ni; H to 2 Ni"}}, "at_the_top": {"bonds_to_the_slab_Å": {"Al1–Ni(s)": [2.4, 2.4], "Al1–Al(s)": [2.97, 2.98], "H15–Ni(s)": [1.59], "H16–Ni(s)": [1.56]}, "own_bonds_Å": {"Al1–N6": 2.15, "C2–N6": 1.49, "N6–C7": 1.49, "N6–C11": 1.49, "Al1–H15": 1.81, "Al1–H17": 1.61}, "bader_charge_e": 0.32, "bader_charges_e": {"Al1": 2.01, "C2": 0.27, "N6": -1.11, "C7": 0.27, "C11": 0.3}, "work_function_eV": {"the_layer_alone": 3.85, "with_it": 3.26}, "wavenumbers_cm-1": "388i 52 58 64 124 160 186 231 259 263 308 321 335 393 414 419 433 491 508 755 808 976 980 1033 1045 1083 1085 1208 1220 1225 1390 1391 1420 1424 1429 1433 1448 1450 1457 1464 1589 1793 2900 2903 2926 2972 2975 3014 3018 3025 3056", "to_the_nearest_spectators_Å": ["H17–H(l) 2.22", "H15–H(l) 2.36", "H16–H(l) 2.98"], "structure_Å": "Al1 0.00 0.00 1.95; C2 2.39 -1.12 3.44; H3 2.77 -1.55 2.50; H4 2.69 -0.06 3.48; H5 2.83 -1.66 4.30; N6 0.91 -1.22 3.47; C7 0.53 -2.66 3.37; H8 0.98 -3.22 4.20; H9 -0.56 -2.75 3.40; H10 0.89 -3.07 2.41; C11 0.43 -0.71 4.78; H12 0.85 -1.33 5.59; H13 -0.67 -0.76 4.82; H14 0.73 0.33 4.90; H15 -1.40 -1.10 1.65; H16 2.08 0.93 1.12; H17 -0.46 1.10 3.03; Al(s) -1.34 1.64 -0.14; Al(s) 1.12 -1.78 -0.14; Ni(s) 1.09 0.71 -0.06; Ni(s) -1.21 -0.89 0.08; H(l) -1.33 3.04 2.38; H(l) -3.66 -1.25 2.33; H(l) 4.38 2.40 2.33"}}, "notes": ["Some of the clean face's values are from a cell of another width."], "run_times": ["a search for a fragment's layers with the learned potential PET-MAD (212 atoms): 7,617 s on 16 vCPUs (AMD EPYC).", "anneals by molecular dynamics, and relaxations with a learned potential, and not DFT (142 atoms): 102 s on one shared H100.", "relaxations with a learned potential, and not DFT (142 atoms): 1 s on one shared H100.", "rev-vdW-DF2 relaxation of a slab in our DFT code, 4 runs (142 atoms): 175 to 411 s each on 16 vCPUs (AMD EPYC).", "rev-vdW-DF2 single point on a slab in our DFT code, with a search for lower electronic states, 3 runs (142 to 159 atoms): 155 to 1,060 s each on 16 vCPUs (AMD EPYC, Intel Xeon).", "a search for a fragment's poses with the learned potential PET-MAD (129 atoms): 1,494 s on 16 vCPUs (Intel Xeon).", "a search for a step's saddles with the learned potential PET-MAD, 2 runs (129 to 159 atoms): 908 to 1,338 s each on 16 vCPUs (AMD EPYC, Intel Xeon).", "a search for a fragment's poses among spectators with the learned potential PET-MAD (159 atoms): 1,911 s on 16 vCPUs (Intel Xeon).", "rev-vdW-DF2 search for a saddle and its ends in our DFT code, with the learned potential PET-MAD choosing the steps (159 atoms): 1,116 s on 16 vCPUs (AMD EPYC).", "r²SCAN+rVV10 single point on a slab in our DFT code, with a search for lower electronic states, 2 runs (142 to 159 atoms): 237 to 247 s each on 16 vCPUs (AMD EPYC).", "optB88-vdW single point on a slab in our DFT code, with a search for lower electronic states, 2 runs (142 to 159 atoms): 80 to 105 s each on 16 vCPUs (AMD EPYC).", "RPBE single point on a slab in our DFT code, with a search for lower electronic states, 2 runs (142 to 159 atoms): 70 to 228 s each on 16 vCPUs (AMD EPYC, Intel Xeon).", "rev-vdW-DF2 force constants of an adsorbate by finite differences in our DFT code, 3 runs (159 atoms): 2,177 to 2,468 s each on 16 vCPUs (Intel Xeon)."]}